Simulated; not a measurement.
{"formula": "GdRh2Si2", "space_group": "I4/mmm", "property": "relaxed structure and ground state", "method": {"name": "optB86b-vdW", "program": "VASP 6.6.1", "in_general": "The crystal is relaxed with density functional theory in VASP, a plane-wave PAW code, using optB86b-vdW, a nonlocal van der Waals functional, with spin. DFT starts from a learned potential's guess (PET-MAD or PET-OMat) where that lies near the starting structure, and from the starting structure too where the guess goes far. A few collinear magnetic orders are tried wherever a moment survives, and the relaxation keeps the starting symmetry unless such an order lowers it. All this is at 0 K, for perfectly ordered crystals, without zero-point energy, spin–orbit coupling or a Hubbard U. VASP gives the energies, forces and stresses, and our own optimiser moves the atoms and the cell, with the stress corrected for the finite cutoff."}, "structure": {"cell": {"a": 4.051, "c": 10.01}, "sites": [["Gd", "2a", 0, 0, 0], ["Rh", "4d", 0, 0.5, 0.25], ["Si", "4e", 0, 0, 0.3777]], "relaxed_in": "optB86b-vdW", "starting_structure": "a calculated one from the Materials Project", "before_relaxation": {"space_group": "I4/mmm", "cell": {"a": 4.054, "c": 10.013}, "sites": [["Gd", "2a", 0, 0, 0], ["Rh", "4d", 0, 0.5, 0.25], ["Si", "4e", 0, 0, 0.3769]]}}, "values": {"volume_Å3_per_atom": 16.43, "density_g_per_cm3": 8.48, "formation_energy_eV_per_atom": -1.103, "band_gap_eV": 0.0, "magnetic_order": "antiferromagnetic", "net_spin_moment_μB_per_formula_unit": 0.0, "largest_atomic_spin_moment_μB": 7.0}, "notes_on_the_results": {"notes": ["Relaxed GdRh₂Si₂: space group I4/mmm, 5 atoms in the primitive cell, 16.43 Å³ per atom, 8.48 g/cm³", "Neighbours: Gd has 8 Si at 3.12 Å and 8 Rh at 3.22 Å. Rh has 4 Si at 2.39 Å, 4 Rh at 2.86 Å and 4 Gd at 3.22 Å. Si has 4 Rh at 2.39 Å, 1 Si at 2.45 Å and 4 Gd at 3.12 Å.", "Formation energy: −1.103 eV per atom, from hcp Gd (space group P6_3/mmc, antiferromagnetic in optB86b-vdW, unlike the real metal), fcc Rh (space group Fm-3m) and Si (space group Fd-3m).", "Magnetism: antiferromagnetic, with no net moment. Spins are parallel out to 5.73 Å, and opposed in all of the Gd–Gd pairs at 5.77 Å and in none at 8.10 Å. The spins form alternating (001) layers, 5.0 Å apart. The moments within atomic spheres, whose radii are about 0.4 of each atom's shortest bond and so grow with it, are Gd ±7.00 μB.", "This is the lowest state found from four collinear starts. On the structure relaxed from parallel spins, rougher runs with fewer k-points give the states these energies in meV per Gd, by the share of Gd–Gd pairs that are opposed: this order (none at 4.05 Å, none at 5.73 Å and all at 5.76 Å), −19.9; all at 4.05 Å, none at 5.73 Å and half at 5.76 Å, −12.0; half at 4.05 Å, all at 5.73 Å and half at 5.76 Å, −0.8; parallel, 0. With each relaxed and with the full k-points, this state lies 17.8 meV per Gd below parallel spins.", "Band gap (optB86b-vdW): none, so it is a metal. The density of states at the Fermi level, averaged over about 0.1 eV, is 0.35 per eV per atom."]}, "run_times": {"this_calculation": ["VASP, optB86b-vdW single point, 7 runs (spin-polarised): from 29 s (5 atoms, 75 k-points, light settings) to 3.4 min (10 atoms, 144 k-points, light settings) on 16 vCPUs, summing to 12 min.", "The learned potential PET-OMat, finite-difference Hessian to precondition DFT's relaxation, 3 runs: from 9 s to 10 s (both of those: 5 atoms) on 4 vCPUs (AMD EPYC), summing to 28 s.", "VASP, optB86b-vdW relaxation, 3 runs (spin-polarised, 3 steps): from 2.5 min (5 atoms, 243 k-points) to 9.5 min (10 atoms, 288 k-points) on 16 vCPUs (AMD EPYC), summing to 16 min.", "VASP, optB86b-vdW single point with band energies (10 atoms, 288 k-points, bands at 91 k-points, spin-polarised): 6.8 min on 16 vCPUs (AMD EPYC).", "Together these used 9.5 vCPU-hours."]}}